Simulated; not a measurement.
{"formula": "CuNiF5", "space_group": "P-1", "property": "a calculation that gave no result", "of": {"calculation": "magnetocrystalline anisotropy", "settings": {"functional": "r2SCAN", "self-consistent": false}}, "method": {"name": "magnetocrystalline anisotropy, for the crystal as relaxed in r²SCAN+U (U = 3 eV on Cu and 2.4 eV on Ni)", "program": "dft"}, "notes": ["The remaining notes are on the crystal's structure and ground state.", "r²SCAN+U can choose the wrong magnetic order, or give one to a crystal that really has none."], "caution": "The crystal's structure or ground state is in some doubt; see the notes after the results.", "structure": {"cell": {"a": 3.711, "b": 4.749, "c": 5.114, "alpha": 92.05, "beta": 104.17, "gamma": 108.8}, "sites": [["Cu", "1a", 0, 0, 0], ["Ni", "1g", 0, 0.5, 0.5], ["F", "1h", 0.5, 0.5, 0.5], ["F", "2i", 0.0889, 0.8351, 0.324], ["F", "2i", 0.224, 0.754, 0.8481]], "relaxed_in": "r²SCAN+U (U = 3 eV on Cu and 2.4 eV on Ni)", "starting_structure": "a calculated one, made by putting other elements into a structure from the Materials Project or the Crystallography Open Database and relaxing it with the learned potential PET-OMat"}, "ground_state": {"method": "r²SCAN+U", "program": "dft", "energy_above_hull_meV_per_atom": 76, "magnetic_order": "ferromagnetic"}, "notes_on_the_results": {"notes": ["The anisotropy is not settled, since the spins' response to spin–orbit coupling could not be solved.", "The remaining notes are on the crystal's structure and ground state.", "The crystal comes out as a metal with its U, which suits insulators: a U favours moments, and an order of charges or orbitals that would open a gap can be missed."]}, "run_times": {"this_calculation": ["r²SCAN single point with force-theorem magnetic anisotropy, stopped by an error (7 atoms, 480 k-points, spin-polarised): 62 s on 16 vCPUs (AMD EPYC)."]}}